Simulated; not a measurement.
{"reaction": "[MoF(OH)₄(H₂O)]⁻ + H⁺ + e⁻ ⇌ [MoF(OH)₃(H₂O)₂]⁻", "what": "Reduction of Mo(IV) with 1 × fluoride, at a net charge of −1, to Mo(III), with a proton for each electron", "ligand": {"name": "fluoride", "as_a_neutral_molecule": "HF", "SMILES_without_its_movable_protons,_and_with_its_donors_numbered": "[F-:1]"}, "about": "An equilibrium in water at 25 °C and infinite dilution, of the sort that decides what wet etches, cleans and polishes dissolve and keep in solution. A complex here has one central atom, and is given in its lowest form found, with whatever number of bound waters that has. Ions and ligands are crossed to fill series, so many of these species would really precipitate, polymerise or react further, or form too slowly to be seen, and none of that is considered.", "series": ["Reduction of M(IV) with 1 × fluoride, at a net charge of −1, to M(III), with a proton for each electron", "Reduction of Mo(IV) with 1 × L, at a net charge of −1, to Mo(III), with a proton for each electron", "Reduction of Mo(IV) with n × fluoride, at a net charge of −1, to Mo(III), with a proton for each electron", "Reduction of Mo(IV) with 1 × fluoride, at a net charge of q, to Mo(III), with a proton for each electron"], "method": {"solvent": "There are two models of the water, both inside a continuum. The fuller one gives each solute 12 explicit outer waters, beyond any that are bound to its centre. The other has no outer waters. The continuum has no hydrogen bonds, and hydrates small or highly charged ions too weakly, so without outer waters a reaction that neutralises charge is often too favourable by many powers of ten.", "structures": "The learned potential OrbMol-v2, with a cheap continuum and corrections from DFT, searched the number of bound waters, the donors, the protons' places, the shape and the conformation. The lowest forms were then relaxed in B3LYP-D4 by PySCF, in C-PCM water with SMD's radii, with def2-SVP on H to F, def2-TZVP on heavier atoms (less the main groups' f functions), and diffuse functions on N, chalcogens and halogens. They were ranked by their free energy in ωB97M-V, the main method, less 8 kJ/mol for each bound water, which is our estimate of its gain from outer waters. The lowest was given outer waters, as were any close second and any likely form with one or two more bound waters, which may last only among outer ones. The lowest of those was then taken, by that method and the potential's vibrations, or by DFT's own where those were in doubt. It's used in every method. The model with no outer waters uses the form from which that cluster was begun, which needn't be its own lowest. Except under its clusters, a species is described below as it is with no outer waters.", "outer_waters": "The learned potential searched about 250 arrangements of the outer waters on that form, and B3LYP-D4 relaxed the whole of the likeliest cluster in which the solute keeps its protons and ligands. Its vibrations are from one-sided differences of DFT's forces, less the potential's estimate of their anharmonic error. A solute X has the chemical potential of X(H₂O)₁₂, less that of (H₂O)₁₂ at a twelfth of the liquid's concentration. One minimum so stands for the liquid's many arrangements. Bound waters may come off as it relaxes, which leaves more than 12 outer ones, and those further ones are subtracted at water's own chemical potential. The solute's conformation isn't searched again among the waters, so it may keep an inner hydrogen bond that they would really open. A free ligand, or an ion with only water's ligands, usually has the mean of two or three independent searches. Any CCSD(T) value with outer waters is ωB97M-V's, plus what CCSD(T) changes in the reaction without them, in which each proton is for this counted as H₃O⁺ less H₂O. There is none if a species has another form among the waters.", "free_energies": "All methods share the terms for nuclear motion: a rigid rotor with B3LYP-D4's unscaled harmonic vibrations, from differences of its forces, with Grimme's free-rotor entropy for modes under about 100 cm⁻¹. Small imaginary wavenumbers, which waters' nearly free turns often give, count as real. The terms include the spin's multiplicity and the symmetry number, which for a complex and its clusters is that of its donors on the nearest ideal polyhedron, halved if it's chiral and its ligand isn't. A linear complex has the whole molecule's, if that is larger. Other forms, conformers and orbital degeneracy aren't counted. Solutes are at 1 mol/L, and water is the pure liquid.", "stand_ins": "So it searched again, with a closed-shell element standing in for the centre, for the forms and outer waters of [MoF(OH)₄(H₂O)]⁻, and for the forms and outer waters of [MoF(OH)₃(H₂O)₂]⁻. DFT relaxed both results with the real element, and the second was taken if it was clearly lower or a new form.", "energies": "Final energies are single points by PySCF, in the def2-TZVPD basis with density fitting, in SMD's continuum of water at 25 °C, with SMD18's radii for Br and I and at least 2 Å for each metal. Elements past Kr have def2's scalar-relativistic core potentials, and there is no other relativity, no spin–orbit coupling and no counterpoise correction. The second continuum is C-PCM, with 1.2 times the van der Waals radii (1.32 Å for H, and at least 2.4 Å for metals) and no surface tensions. The values in a vacuum are on the same structures. There most ions with two or more negative charges don't bind their last electrons, which only the basis holds in. Open shells are unrestricted. Several fillings of the centre's open shell were tried where its levels lie close.", "water": "With outer waters, a water molecule's chemical potential is the step from (H₂O)₁₂ to (H₂O)₁₃, by the means of about 16 searches of each. Without them, it's that of one molecule in the continuum, at 55.34 mol/L.", "electrons": "The electron is at the standard hydrogen electrode, with H₂ gas at 1 bar calculated in the same method.", "properties": "Charges, spins and Wiberg's bond orders are of ωB97M-V's orbitals in SMD, in intrinsic atomic orbitals that are built on the free atoms' Hartree–Fock orbitals. The frontier levels are that calculation's too, where the lowest empty one is often a diffuse state, and the dipole is about the centre of mass.", "tests": "Of 464 species that were searched again with twice the starts, 13 came out over 14 kJ/mol lower with outer waters, which is 2.5 powers of ten in a constant, and 13 as much higher. The largest fall was 25 kJ/mol. Of 925 searches of outer waters on ions that had several, 1 ended over 25 kJ/mol above their middle one, or the lower of two. Such a stray is left out, but wouldn't be noticed in a complex with a ligand, which nearly always has only one. In 189 reactions with no outer waters, ωB97M-V/def2-QZVPPD was 2.9 kJ/mol from the main method on average (4.2% of their free energies' mean size). In 189 reactions with no outer waters, ωB97M-V by Psi4 was 0.9 kJ/mol from the main method on average (1.3% of their free energies' mean size).", "runs": "The runs below include those on rival forms, whose warnings needn't apply to the forms that are used."}, "results": [{"model": "with 12 outer waters", "equation": "[MoF(OH)₄(H₂O)]⁻ + H⁺ + e⁻ ⇌ [MoF(OH)₃(H₂O)₂]⁻", "known_error": "Against 76 potentials that were measured, or follow from measured constants, ωB97M-V's values with 12 outer waters were 0.20 V off on average (34% of their mean size), with a mean error of +0.12. The other methods' average misses were: PBE0-D3(BJ) 0.19, r²SCAN-D4 0.31, CCSD(T) 0.08 (on 12). Between like-charged cases that differ only in the ion or the ligand, the 104 changes were off by 35% of their measured mean size, and 96% of the 83 of 0.2 V or more had the right sign. Within one oxidation state, the 46 changes were off by 14% of their measured mean size, and 100% of the 35 of 0.2 V or more had the right sign. The check of ωB97M-V, whose marks were 0.3 V, 50% and 85%, was passed. For the 6 with this case's charges, the mean error was +0.17, with a standard deviation of 0.39. Too few have this ion or this ligand to give an error for those.", "scatter": "Independent searches of one solute's outer waters scatter by about 6 kJ/mol, which here is a standard deviation of about 0.08 in the value.", "standard potential against the hydrogen electrode, in V": {"ωB97M-V": 0.03, "PBE0-D3(BJ)": -0.04, "r²SCAN-D4": -0.28}, "agreement": "The 3 methods differ in sign, and span 0.31. They share the structures and the model of the water, whose errors aren't in that spread."}, {"model": "with no outer waters", "equation": "[MoF(OH)₄(H₂O)]⁻ + H⁺ + e⁻ ⇌ [MoF(OH)₃(H₂O)₂]⁻", "known_error": "Against 76 potentials that were measured, or follow from measured constants, ωB97M-V's values with no outer waters were 0.47 V off on average (83% of their mean size), with a mean error of +0.43. The other methods' average misses were: PBE0-D3(BJ) 0.36, r²SCAN-D4 0.27, LC-ωPBE-D3(BJ) 0.44, CCSD(T) 0.29 (on 12). Between like-charged cases that differ only in the ion or the ligand, the 104 changes were off by 29% of their measured mean size, and 99% of the 83 of 0.2 V or more had the right sign. Within one oxidation state, the 46 changes were off by 18% of their measured mean size, and 100% of the 35 of 0.2 V or more had the right sign. The check of ωB97M-V, whose marks were 0.3 V, 50% and 85%, was missed. For the 6 with this case's charges, the mean error was +0.29, with a standard deviation of 0.45. Too few have this ion or this ligand to give an error for those.", "standard potential against the hydrogen electrode, in V": {"ωB97M-V": -0.49, "PBE0-D3(BJ)": -0.61, "r²SCAN-D4": -0.89, "LC-ωPBE-D3(BJ)": -0.45}, "agreement": "The 4 methods agree in sign, and span 0.44, or 90% of ωB97M-V's value. They share the structures and the model of the water, whose errors aren't in that spread.", "in_another_continuum": {"ωB97M-V in C-PCM": -0.67}}], "change_per_unit_of_pH_V": -0.059, "free_energy's_parts_kJ_per_mol, with H₂ as the reductant": {"ωB97M-V energy in a vacuum": 102.5, "ωB97M-V SMD solvation": -71.4, "B3LYP-D4 nuclear motion, with spin and symmetry": 16.1, "total with no outer waters": 47.2, "ωB97M-V change to the model with outer waters": -50.3, "total with 12 outer waters": -3.1}, "species": [{"species": "[MoF(OH)₄(H₂O)]⁻", "spin": "triplet", "spins_tried": ["triplet", "singlet"], "ωB97M-V_⟨S²⟩": 2.009, "coordination_number": 6, "shape": "distorted octahedral", "opposite_each_other": ["F and OH", "H₂O and OH", "OH and OH"], "bonds_to_the_centre": [{"donor": "F", "B3LYP-D4_lengths_Å": [2.05], "ωB97M-V_bond_orders": [0.43]}, {"donor": "OH", "B3LYP-D4_lengths_Å": [1.929, 1.976, 1.977, 2.052], "ωB97M-V_bond_orders": [0.82, 0.7, 0.7, 0.55]}, {"donor": "H₂O", "B3LYP-D4_lengths_Å": [2.337], "ωB97M-V_bond_orders": [0.21]}], "ωB97M-V_charges_e": {"Mo": 1.71, "F": -0.72, "H₂O": 0.13, "OH, on average": -0.53}, "ωB97M-V_spin_on_the_centre": 1.86, "most_positive_proton": {"on": "O", "ωB97M-V_charge_e": 0.428, "B3LYP-D4_bond_length_Å": 0.971}, "ωB97M-V_levels_eV": {"highest filled": -7.557, "lowest empty": 0.728}, "ωB97M-V_dipole_D": 11.29, "ωB97M-V_SMD_solvation_energy_kJ_per_mol": -360.7, "B3LYP-D4_zero_point_energy_kJ_per_mol": 204.0, "symmetry_number": 1, "searched": {"relaxations by the learned potential": 528, "constitutions ranked by DFT": 25, "forms that DFT began to relax": 25}, "other_forms": [{"form": "[MoF(OH)₄]⁻", "spin": "triplet", "shape": "trigonal bipyramidal", "donors": {"F": 1, "OH": 4}, "free_energy_above_it_with_no_outer_waters_kJ_per_mol": {"ωB97M-V": -11.8, "PBE0-D3(BJ)": -18.4, "r²SCAN-D4": -11.9, "LC-ωPBE-D3(BJ)": -15.1}}, {"form": "[MoOF(OH)₂(H₂O)]⁻", "spin": "singlet", "shape": "trigonal bipyramidal", "donors": {"F": 1, "O": 1, "OH": 2, "H₂O": 1}, "free_energy_above_it_with_no_outer_waters_kJ_per_mol": {"ωB97M-V": 20.1, "PBE0-D3(BJ)": 31.9, "r²SCAN-D4": 49.0, "LC-ωPBE-D3(BJ)": 38.3}}], "B3LYP-D4_harmonic_wavenumbers_cm⁻¹": "74 94 150 155 157 184 201 208 213 215 238 262 366 407 411 436 438 485 520 556 586 618 699 733 736 771 1559 3741 3749 3756 3758 3794 3831", "B3LYP-D4_atoms_Å": "Mo 0.000 0.000 0.000; F -0.983 1.728 -0.499; O 1.896 0.813 -1.097; O 0.941 0.996 1.424; O -1.591 -0.633 0.887; O -0.252 -0.635 -1.855; O 0.953 -1.742 0.517; H 2.671 0.936 -0.524; H 2.195 0.264 -1.840; H 1.572 0.455 1.926; H -1.497 -1.513 1.291; H 0.138 -1.508 -2.019; H 1.899 -1.737 0.311", "forms_compared_with_outer_waters": {"about": "Each is from its own search, and as DFT left it. Their free energies are by ωB97M-V and the learned potential's vibrations, and are unsure by about 10 kJ/mol. ", "forms": [{"form": "[MoF(OH)₄(H₂O)]⁻", "spin": "triplet", "shape": "octahedral", "donors": {"F": 1, "H₂O": 1, "OH": 4}, "free_energy_kJ_per_mol": 0}, {"form": "[MoF(OH)₄]⁻", "spin": "triplet", "shape": "trigonal bipyramidal", "donors": {"F": 1, "OH": 4}, "free_energy_kJ_per_mol": 10}]}, "its_clusters_with_outer_waters": [{"hydrogen_bonds_given_to_the_outer_waters": 5, "hydrogen_bonds_taken_from_them": 7, "ωB97M-V_charge_on_them_e": -0.3, "B3LYP-D4_bonds_to_the_centre_Å": {"F": [2.059], "OH": [1.928, 1.959, 2.005, 2.072], "H₂O": [2.28]}, "ωB97M-V_chemical_potential_less_that_with_no_outer_waters_kJ_per_mol": -20.3}], "the_first_cluster's_B3LYP-D4_atoms_Å": "Mo 0.000 0.000 0.000; F -1.265 1.246 -1.042; O 1.825 0.834 -1.083; O 0.503 1.563 1.151; O -1.524 -0.672 0.972; O 0.042 -1.180 -1.564; O 1.287 -1.245 1.043; H 1.923 1.792 -0.980; H 1.941 0.651 -2.056; H 1.232 1.359 1.775; H -1.308 -1.366 1.634; H 0.760 -1.851 -1.548; H 1.790 -1.821 0.436; O -1.452 2.998 2.379; H -0.730 2.477 1.939; H -1.511 3.816 1.864; O 1.055 4.039 0.151; H 2.019 4.110 0.091; H 0.886 3.141 0.544; O 4.031 -1.398 -2.892; H 4.739 -0.941 -2.412; H 3.447 -0.678 -3.230; O 1.833 3.156 -4.053; H 1.110 3.223 -3.378; H 2.551 3.709 -3.709; O 2.207 0.472 -3.725; H 2.184 1.438 -3.934; H 1.318 0.125 -3.997; O 2.597 0.354 2.701; H 3.460 0.582 2.325; H 2.217 -0.334 2.080; O -0.329 -0.420 -4.133; H -0.804 0.438 -4.182; H -0.311 -0.679 -3.175; O -0.295 -2.544 2.725; H 0.400 -2.157 2.115; H -0.419 -3.456 2.422; O -1.553 2.115 -4.475; H -1.119 2.741 -3.866; H -1.312 2.426 -5.361; O -0.202 3.345 -2.214; H 0.266 3.757 -1.451; H -0.590 2.527 -1.813; O 2.356 -2.731 -1.189; H 3.012 -2.298 -1.793; H 2.463 -3.685 -1.322; O -3.454 1.093 1.860; H -2.833 0.409 1.519; H -2.853 1.841 2.069"}, {"species": "[MoF(OH)₃(H₂O)₂]⁻", "spin": "quartet", "spins_tried": ["quartet"], "ωB97M-V_⟨S²⟩": 3.758, "coordination_number": 6, "shape": "octahedral", "opposite_each_other": ["F and H₂O", "H₂O and OH", "OH and OH"], "bonds_to_the_centre": [{"donor": "F", "B3LYP-D4_lengths_Å": [2.039], "ωB97M-V_bond_orders": [0.47]}, {"donor": "OH", "B3LYP-D4_lengths_Å": [2.062, 2.102, 2.104], "ωB97M-V_bond_orders": [0.57, 0.48, 0.48]}, {"donor": "H₂O", "B3LYP-D4_lengths_Å": [2.247, 2.273], "ωB97M-V_bond_orders": [0.26, 0.24]}], "ωB97M-V_charges_e": {"Mo": 1.44, "F": -0.71, "OH, on average": -0.67, "H₂O, on average": 0.15}, "ωB97M-V_spin_on_the_centre": 2.78, "most_positive_proton": {"on": "O", "ωB97M-V_charge_e": 0.434, "B3LYP-D4_bond_length_Å": 0.972}, "ωB97M-V_levels_eV": {"highest filled": -6.883, "lowest empty": 0.698}, "ωB97M-V_dipole_D": 12.94, "ωB97M-V_SMD_solvation_energy_kJ_per_mol": -432.1, "B3LYP-D4_zero_point_energy_kJ_per_mol": 226.9, "symmetry_number": 1, "searched": {"relaxations by the learned potential": 264, "constitutions ranked by DFT": 8, "forms that DFT began to relax": 14}, "B3LYP-D4_harmonic_wavenumbers_cm⁻¹": "51 80 113 118 122 136 141 146 151 157 168 178 185 192 307 321 409 418 434 438 454 502 562 586 615 636 687 1575 1576 3738 3743 3786 3791 3794 3812 3816", "B3LYP-D4_atoms_Å": "Mo 0.000 0.000 0.000; F 0.665 0.295 1.905; O -1.461 1.497 0.208; O 1.261 -1.653 -0.328; O -1.491 -1.498 0.834; O 1.408 1.277 -0.799; O -0.827 -0.341 -2.062; H -1.795 -0.313 -2.140; H -1.426 1.960 1.057; H 1.110 2.199 -0.779; H -2.424 -1.329 0.621; H -0.558 -1.184 -2.464; H 2.186 -1.418 -0.489; H -1.332 -2.423 0.582", "its_clusters_with_outer_waters": [{"hydrogen_bonds_given_to_the_outer_waters": 7, "hydrogen_bonds_taken_from_them": 8, "ωB97M-V_charge_on_them_e": -0.39, "B3LYP-D4_bonds_to_the_centre_Å": {"F": [2.085], "OH": [2.086, 2.111, 2.124], "H₂O": [2.164, 2.236]}, "ωB97M-V_chemical_potential_less_that_with_no_outer_waters_kJ_per_mol": -70.6}], "the_first_cluster's_B3LYP-D4_atoms_Å": "Mo 0.000 0.000 0.000; F 0.733 0.767 1.795; O -1.256 1.686 -0.186; O 1.187 -1.750 0.195; O -1.630 -1.075 1.089; O 1.460 0.975 -1.127; O -0.912 -0.887 -1.751; H -1.556 -0.274 -2.186; H -1.645 1.958 0.660; H 1.273 1.929 -1.181; H -2.500 -0.888 0.648; H -0.336 -1.323 -2.437; H 1.716 -1.726 1.013; H -1.478 -2.042 0.965; O -3.944 -0.510 -0.244; H -4.408 -1.315 -0.521; H -3.672 -0.079 -1.077; O -1.415 1.927 2.942; H -2.020 1.194 3.129; H -0.608 1.492 2.585; O 2.479 -0.989 2.779; H 2.067 -1.449 3.525; H 1.832 -0.290 2.524; O 0.653 -2.274 -3.420; H 1.506 -2.287 -2.910; H 0.193 -3.102 -3.144; O -0.033 3.609 -1.588; H -0.517 2.956 -1.008; H -0.281 3.330 -2.492; O 2.837 -2.277 -1.798; H 2.231 -2.114 -1.013; H 3.351 -1.442 -1.850; O -0.733 -4.401 -2.316; H -0.303 -5.267 -2.368; H -0.711 -4.161 -1.356; O -0.863 2.354 -4.054; H -0.118 1.695 -4.064; H -0.927 2.702 -4.956; O 1.197 0.619 -3.791; H 0.947 -0.310 -3.932; H 1.298 0.699 -2.798; O 3.976 0.289 -1.557; H 3.041 0.609 -1.374; H 4.234 0.729 -2.380; O -0.655 -3.561 0.314; H 0.154 -2.942 0.292; H -0.448 -4.252 0.961; O -2.657 1.094 -2.326; H -2.212 1.441 -1.494; H -2.197 1.564 -3.056"}], "run_times": ["a search by a learned potential (OrbMol-v2, with a cheap continuum), with single points and forces by B3LYP-D4 in C-PCM water in PySCF, 3 runs (13 to 14 atoms): 155 to 217 s each on 8 vCPUs (AMD EPYC, Intel Xeon).", "relaxation of the likeliest forms by B3LYP-D4 in C-PCM water, in PySCF, 7 runs (10 to 14 atoms): 91 to 763 s each on 8 vCPUs (AMD EPYC).", "a search by a learned potential (OrbMol-v2, with a cheap continuum and a closed-shell stand-in for the centre), with single points and forces by B3LYP-D4 in C-PCM water in PySCF, 3 runs (13 to 14 atoms): 110 to 228 s each on 8 vCPUs (AMD EPYC, Intel Xeon).", "a search by a learned potential (OrbMol-v2, with a cheap continuum), with single points by B3LYP-D4 in C-PCM water in PySCF (3 atoms): 18 s on 8 vCPUs (AMD EPYC).", "relaxation of the likeliest forms by B3LYP-D4 in C-PCM water, in PySCF (3 atoms): 17 s on 4 vCPUs (AMD EPYC).", "vibrations by B3LYP-D4 in C-PCM water, in PySCF, 5 runs (2 to 10 atoms): 5 to 296 s each on 4 vCPUs (AMD EPYC, Intel Xeon).", "def2-TZVPD single points in PySCF, in four functionals in SMD water, and in ωB97M-V also in C-PCM and a vacuum, 16 runs (2 to 14 atoms): 5 to 426 s each on 4 vCPUs (AMD EPYC, Intel Xeon).", "vibrations by B3LYP-D4 in C-PCM water, in PySCF, 2 runs (13 to 14 atoms): 186 to 191 s each on 16 vCPUs (AMD EPYC, Intel Xeon).", "a search of outer waters by a learned potential (OrbMol-v2, with a cheap continuum), 3 runs (46 to 50 atoms): 512 to 878 s each on 32 vCPUs (AMD EPYC, Intel Xeon).", "relaxation with outer waters by B3LYP-D4 in C-PCM water, in PySCF, 6 runs (46 to 50 atoms): 735 to 1,381 s each on 16 vCPUs (AMD EPYC, Intel Xeon).", "a search of outer waters by a learned potential (OrbMol-v2, with a cheap continuum), with a closed-shell stand-in for the centre, 3 runs (46 to 50 atoms): 624 to 1,176 s each on 32 vCPUs (AMD EPYC, Intel Xeon).", "def2-TZVPD single points in PySCF, in three functionals in SMD water, 3 runs (46 to 50 atoms): 967 to 1,229 s each on 16 vCPUs (AMD EPYC).", "vibrations with outer waters by B3LYP-D4 in C-PCM water, in PySCF, 6 runs (49 to 50 atoms): 1,104 to 2,692 s each on 32 vCPUs (AMD EPYC, Intel Xeon).", "relaxation by B3LYP-D4 in C-PCM water, in PySCF (2 atoms): 17 s on 4 vCPUs (AMD EPYC)."]}